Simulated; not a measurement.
{"formula": "BaHfF6", "space_group": "Fm-3m", "property": "effective masses", "method": {"name": "r²SCAN without spin–orbit coupling or phonons, as the bare bands' conductivity masses, averaged over each edge's carriers at 300 K", "program": "The DFT code and BoltzTraP2 26.3.1", "known_error": "We have no test on bands as narrow as its holes', whose masses depend strongly on the functional, and whose real carriers often hop as small polarons, while in our tests the electrons' masses of 12 semiconductors were 8% off HSE06's."}, "notes": ["The distance to the next band is the least at one k-point, among the states within 0.1 eV of the edge.", "The remaining notes are on the crystal's structure and ground state.", "The gap of a halide in r²SCAN is typically 25 to 35% too narrow, by our tests."], "values": {"electron_mass_mₑ": 0.67, "electron_density_of_states_mass_mₑ": 0.67, "effective_density_of_conduction_states_at_300_K_per_cm3": 1.4e+19, "conduction_bottom_at": "Γ", "distance_to_the_next_conduction_band_eV": 0.56, "hole_mass_mₑ": 14, "hole_density_of_states_mass_mₑ": 36, "effective_density_of_valence_states_at_300_K_per_cm3": 5.3e+21, "valence_top_at": "Γ", "distance_to_the_next_valence_band_eV": 0.0}, "structure": {"cell": {"a": 9.202}, "sites": [["Ba", "4a", 0, 0, 0], ["Hf", "4b", 0.5, 0.5, 0.5], ["F", "24e", 0.2822, 0, 0]], "relaxed_in": "r²SCAN", "starting_structure": "a calculated one from the Open Quantum Materials Database"}, "ground_state": {"method": "r²SCAN", "program": "dft", "energy_above_hull_meV_per_atom": 74, "magnetic_order": "none"}, "notes_on_the_results": {"notes": ["Three bands meet at the valence top, to within 5 meV.", "The remaining notes are on the crystal's structure and ground state.", "The crystal lies 74 meV per atom above another structure of this formula, one built by analogy with a form of BaZrF₆, in space group P2_1/c."]}, "run_times": {"this_property": ["r²SCAN single point with band energies, 4 runs (8 atoms, 4×4×4 k-mesh): from 7 s (bands at 1 k-point) to 21 s (bands at 88 k-points) on 4 vCPUs (Intel Xeon), summing to 53 s.", "r²SCAN single point with band energies, 2 runs (8 atoms, 4×4×4 k-mesh, bands at 320 k-points): 9 to 11 s each on 16 vCPUs (Intel Xeon).", "BoltzTraP2, band interpolation and Boltzmann transport (8 atoms, 10 bands, 130 irreducible k-points): 6 s on 4 vCPUs (AMD EPYC).", "Together these used 9.3 vCPU-minutes."]}}